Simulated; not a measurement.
{"material": "amorphous Sb₆₀S₄₀", "family": "infrared chalcogenide glasses", "design": {"base": "S", "second": "Sb", "second_percent": 60, "third": null, "third_percent": 0, "fourth": null, "fourth_percent": 0}, "nominal_atomic_percent": {"S": 40.0, "Sb": 60.0}, "method": "One cell of this glass, which learned potentials quenched from the melt and DFT then relaxed. One cell's values scatter about the glass's. The melts were cooled under a load, which was chosen to bring six trial glasses near their measured densities. So fast a quench leaves more disorder than a real glass has, and the composition may really crystallise or unmix. VASP then calculated the cells in r²SCAN+rVV10 at one k-point, without spin. A learned potential proposes how the ions follow a strain or a field, and directions in which it slides are pinned. That can leave one cell's modulus a fifth too high. The moduli are Voigt's averages, an upper bound. Neighbours are counted within 0.4 Å of the sum of their covalent radii but not across four-membered rings, and their means are over the atoms. The mean bond length averages each kind of bond's median. The formation energy is from the elements' crystals and molecules, with no correction. The electrons' responses are plain r²SCAN's. The spectrum is of independent electrons on a finer mesh, with the empty bands raised by HSE06's shift. Tauc's line is fitted where α is 100,000 to 400,000 per cm. The index is at 1550 nm, from that spectrum alone. The index leaves out the defects' absorption, below the Tauc gap or under 0.25 eV in r²SCAN. A nearly gapless cell's index can be a fifth from the others'.", "check_against_measurements": {"summary": "Against measurements on chalcogenide films and glasses, this method's mean error, and its root-mean-square error in a change, were: density 3% low and 4% (32 cases, and 1 with no value); Young's modulus 14% low and 20% (32 cases); index 7% high and 11% (18 cases); dielectric constant κ 4% high and 24% (8 cases, and 2 with no value); Tauc gap 22% low and 29% (27 cases). Over amorphous materials of all sorts, they were 1% high and 2% for 50 bond lengths, and 1% high and 13% for 53 coordination numbers. Between like materials the Tauc gap did no better than predicting no change. There were too few cases to judge dielectric constant κ. No formation energy or thermal conductivity was compared.", "properties": {"density": {"bar": "met", "least_change_taken_as_resolved": "10%"}, "Young's modulus": {"bar": "missed, with an error in a change of 20%, against a bar of 13% and 44% for predicting no change", "least_change_taken_as_resolved": "22%"}, "refractive index": {"bar": "missed, with an error in a change of 11%, against a bar of 3.5% and 22% for predicting no change", "least_change_taken_as_resolved": "13%"}, "mean bond length": {"bar": "missed, with an error in a change of 2.7% among films, against a bar of 2% and 22% for predicting no change", "least_change_taken_as_resolved": "4%"}, "mean coordination number": {"bar": "missed, with an error in a change of 13% (15% among films), against a bar of 10% and 69% for predicting no change", "least_change_taken_as_resolved": "17%"}}, "failed": {"Tauc gap, between like materials": "an error in a change of 29%, against a bar of 9% and 24% for predicting no change"}}, "atoms_in_the_cell": {"S": 40, "Sb": 60}, "density_g_per_cm3": 4.874, "youngs_modulus_gpa": 21.915, "mean_coordination": 2.74, "mean_bond_length_angstrom": 2.668, "formation_energy_ev_per_atom": -0.058, "bulk_modulus_gpa": 17.137, "shear_modulus_gpa": 8.515, "failures": [], "structure_from_the_learned_potential": {"cubic_cell_side_angstrom": 14.182, "positions_angstrom": {"S": [[7.576, 12.032, 10.83], [4.885, 3.607, 3.221], [10.561, 10.509, 1.117], [9.226, 14.031, 5.411], [2.713, 13.198, 6.436], [1.909, 9.434, 13.638], [2.075, 9.242, 5.69], [1.769, 11.511, 2.532], [4.815, 3.913, 11.258], [8.24, 4.688, 11.662], [6.961, 5.464, 8.583], [11.073, 7.867, 7.117], [4.219, 10.891, 11.433], [14.162, 7.715, 8.71], [8.245, 3.783, 1.276], [2.135, 4.101, 0.766], [5.56, 0.143, 4.7], [2.097, 13.139, 10.078], [7.796, 12.472, 2.581], [5.513, 5.947, 0.188], [4.53, 7.288, 10.712], [5.401, 7.95, 7.108], [9.611, 11.24, 8.049], [10.992, 11.923, 11.166], [9.418, 10.063, 4.651], [9.794, 7.218, 14.065], [4.913, 11.256, 8.217], [13.036, 10.054, 3.958], [7.277, 8.598, 1.873], [11.982, 13.787, 8.058], [6.724, 8.741, 12.903], [4.759, 10.59, 3.625], [12.04, 6.586, 4.333], [4.626, 7.042, 3.709], [8.912, 7.921, 10.364], [3.109, 5.427, 7.918], [9.601, 2.618, 7.71], [0.516, 2.405, 9.991], [7.062, 14.004, 8.11], [13.409, 10.717, 7.479]], "Sb": [[0.89, 8.961, 10.759], [11.425, 11.916, 6.514], [2.434, 11.471, 8.142], [6.565, 3.959, 13.384], [3.919, 11.005, 13.849], [3.807, 1.682, 12.099], [9.877, 13.341, 9.292], [10.933, 3.041, 14.03], [1.612, 6.242, 11.737], [5.495, 13.039, 9.839], [13.482, 1.615, 13.668], [0.571, 11.716, 4.648], [7.578, 12.141, 13.338], [13.255, 0.022, 4.525], [13.727, 3.749, 6.536], [13.71, 12.717, 13.847], [5.322, 5.518, 6.716], [10.353, 13.16, 13.278], [8.429, 2.232, 5.603], [10.73, 4.728, 7.004], [8.483, 5.639, 5.331], [7.747, 1.413, 2.035], [10.567, 0.989, 1.848], [9.166, 9.054, 12.536], [2.348, 13.463, 13.599], [3.395, 7.77, 8.576], [3.263, 0.132, 2.017], [10.203, 12.058, 3.003], [6.033, 9.239, 10.645], [2.732, 9.232, 3.285], [2.239, 2.708, 5.748], [7.015, 0.794, 13.452], [1.394, 3.321, 12.599], [0.768, 0.519, 6.892], [0.097, 5.576, 4.41], [11.363, 5.096, 9.856], [12.77, 1.091, 10.92], [4.216, 2.69, 1.048], [5.828, 1.449, 6.75], [6.326, 8.776, 4.148], [6.983, 3.459, 9.947], [1.105, 1.614, 3.329], [13.039, 6.024, 12.712], [12.637, 8.856, 12.335], [2.354, 6.823, 0.365], [11.373, 2.76, 4.021], [13.69, 8.724, 5.973], [8.776, 8.378, 6.419], [13.865, 9.827, 0.643], [11.287, 7.968, 9.608], [9.508, 1.47, 12.059], [0.014, 5.211, 9.091], [13.555, 3.719, 2.282], [13.549, 12.447, 10.954], [9.711, 8.374, 2.156], [13.774, 6.822, 1.205], [6.327, 5.525, 2.495], [7.255, 12.561, 5.084], [10.297, 5.293, 3.041], [2.71, 1.246, 9.424]]}}, "structure_relaxed_by_dft": {"cubic_cell_side_angstrom": 14.303, "positions_angstrom": {"S": [[7.651, 12.054, 10.885], [4.943, 3.614, 3.356], [10.64, 10.538, 1.038], [9.423, 14.167, 5.436], [2.794, 13.546, 6.563], [1.847, 9.618, 13.547], [2.081, 9.287, 5.712], [1.835, 11.448, 2.435], [4.737, 3.874, 11.426], [8.191, 4.587, 11.696], [6.799, 5.493, 8.768], [11.167, 7.862, 7.107], [4.299, 11.073, 11.584], [0.015, 7.742, 8.744], [8.153, 3.748, 1.279], [2.384, 4.176, 0.792], [5.747, 0.155, 4.709], [2.123, 13.231, 10.177], [7.948, 12.519, 2.589], [5.606, 6.0, 0.24], [4.468, 7.437, 10.722], [5.478, 7.956, 7.118], [9.837, 11.287, 8.19], [11.136, 11.986, 11.43], [9.525, 10.247, 4.74], [9.839, 7.214, 14.122], [4.96, 11.393, 8.292], [13.198, 10.276, 4.036], [7.265, 8.742, 1.825], [12.137, 13.905, 8.31], [6.766, 8.763, 12.952], [4.741, 10.575, 3.683], [11.995, 6.823, 4.143], [4.659, 7.052, 3.734], [8.978, 8.03, 10.385], [3.035, 5.582, 7.954], [9.562, 2.66, 7.905], [0.649, 2.267, 9.988], [7.245, 14.064, 8.122], [13.603, 10.836, 7.584]], "Sb": [[0.94, 9.001, 10.868], [11.65, 12.089, 6.664], [2.485, 11.731, 8.193], [6.496, 3.966, 13.471], [3.912, 11.055, 14.0], [3.687, 1.557, 12.481], [10.022, 13.359, 9.504], [11.032, 3.06, 14.14], [1.707, 6.288, 11.687], [5.658, 13.174, 9.849], [13.629, 1.667, 13.989], [0.699, 11.906, 4.567], [7.586, 12.289, 13.405], [13.454, 0.041, 4.41], [13.562, 3.903, 6.489], [13.748, 12.846, 14.161], [5.269, 5.516, 6.809], [10.388, 13.317, 13.473], [8.595, 2.219, 5.7], [10.605, 4.854, 7.266], [8.442, 5.777, 5.454], [7.631, 1.361, 1.844], [10.559, 1.037, 1.865], [9.204, 9.09, 12.594], [2.364, 13.522, 13.901], [3.41, 7.926, 8.526], [3.464, 14.214, 2.177], [10.363, 11.971, 2.993], [6.02, 9.36, 10.727], [2.777, 9.152, 3.321], [2.043, 2.914, 5.831], [7.204, 0.843, 13.288], [1.441, 3.378, 12.919], [0.706, 0.598, 6.888], [14.204, 5.743, 4.392], [11.348, 5.36, 10.056], [13.003, 1.172, 11.172], [4.486, 2.465, 1.215], [5.977, 1.402, 6.795], [6.365, 8.779, 4.133], [6.811, 3.429, 10.029], [1.213, 1.736, 3.285], [13.265, 6.021, 12.777], [12.797, 8.88, 12.412], [2.495, 6.777, 0.176], [11.433, 2.765, 4.013], [13.853, 8.885, 6.012], [8.894, 8.494, 6.459], [14.026, 9.907, 0.567], [11.364, 8.25, 9.597], [9.816, 1.49, 12.042], [14.111, 5.265, 9.087], [13.605, 3.874, 2.301], [13.623, 12.589, 11.274], [9.686, 8.345, 2.027], [14.089, 6.761, 1.116], [6.411, 5.461, 2.513], [7.452, 12.683, 5.073], [10.233, 5.343, 3.188], [2.864, 1.216, 9.705]]}}, "run_times": ["melt and quench on a learned NEP in LAMMPS, and an anneal on PET-MAD-S 1.6, 6 runs (100 atoms): 838 to 1,247 s each on 4 vCPUs (AMD EPYC).", "r²SCAN+rVV10 relaxation in VASP, 6 runs (100 atoms): 512 to 1,158 s each on 16 vCPUs (AMD EPYC, Intel Xeon).", "r²SCAN response to a field in VASP, with no result, 2 runs: 4,817 to 7,685 s each on 16 vCPUs (AMD EPYC, Intel Xeon).", "r²SCAN+rVV10 elastic constants in VASP, 6 runs (100 atoms): 859 to 1,347 s each on 16 vCPUs (AMD EPYC, Intel Xeon).", "HSE06 levels in VASP, 4 runs (100 atoms): 150 to 213 s each on 16 vCPUs (AMD EPYC, Intel Xeon).", "r²SCAN optical spectrum in VASP, 4 runs (100 atoms): 359 to 629 s each on 16 vCPUs (AMD EPYC, Intel Xeon).", "r²SCAN response to a field in VASP, 2 runs (100 atoms): 1,233 to 2,987 s each on 16 vCPUs (AMD EPYC, Intel Xeon).", "r²SCAN+rVV10 force constants in VASP, with no result: 334 s on 16 vCPUs (AMD EPYC).", "r²SCAN+rVV10 force constants in VASP (100 atoms): 864 s on 16 vCPUs (AMD EPYC)."]}